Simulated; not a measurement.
{"formula": "TlNdS2", "space_group": "R-3m", "property": "point defect", "of": {"defect": "Nd vacancy"}, "method": {"name": "HSE06 supercell at one k-point, with the atoms held where r²SCAN+rVV10 left them after a search in PBEsol, and corrected for its size", "program": "VASP 6.6.1, with our DFT code for the band gap and the permittivities, and pydefect 0.10.1 for the correction"}, "notes": ["Charges from +1 to −3 were calculated, in a supercell of 48 atoms whose images lie 11.4 Å apart. There, at one mean-value k-point, away from Γ, VASP relaxed 22 defect structures with PBEsol, and then, with r²SCAN+rVV10, the best at each charge that the defect held. A relaxation stops, often at its first step in the second functional, once it is predicted to gain under 4 meV more in the first or 8 meV in the second, and that gain is counted. One that runs out of steps may have up to 50 meV left. The size correction (after Kumagai and Oba) uses a static permittivity of 20 to 27 by axis.", "At a charge of −1 or above, the vacancy's holes can bond the anions around it in many ways. So further starting structures brought those anions together, or moved one towards the empty site. The most promising new structures, if any, were also relaxed in r²SCAN+rVV10, and count where it finds them clearly lower. A still lower one isn't ruled out.", "Only the nearest neighbours are listed, so longer bonds may be left out.", "The remaining notes are on the crystal's structure and ground state.", "Nd is calculated as trivalent, with its 4f electrons held in the core, so their moment and levels are left out. Its PAW file is pslibrary's, regenerated with an added f projector that was set by agreement with VASP.", "The gap in r²SCAN+rVV10 is typically 20 to 30% too narrow, by our tests.", "The ground state's values with spin–orbit coupling are our DFT code's without it, plus the changes that VASP finds in r²SCAN, since our DFT code can't add it with our PAW files that hold 4f electrons in the core."], "caution": "Some of these results are doubtful; see the notes after them.", "structure": {"cell": {"a": 4.145, "c": 22.288}, "sites": [["Tl", "3a", 0, 0, 0], ["Nd", "3b", 0, 0, 0.5], ["S", "6c", 0, 0, 0.2358]], "relaxed_in": "r²SCAN+rVV10", "starting_structure": "a calculated one from the Materials Project"}, "values": {"host_band_gap_eV": 2.16, "stable_charges": null, "transition_levels": [{"charges": "+1/-1", "above_valence_band_eV": null, "below_conduction_band_eV": null}, {"charges": "-1/-3", "above_valence_band_eV": null, "below_conduction_band_eV": null}]}, "ground_state": {"method": "r²SCAN+rVV10", "program": "our DFT code", "energy_above_hull_meV_per_atom": 0, "magnetic_order_without_4f_moments": "none"}, "notes_on_the_results": {"notes": ["VASP then ran HSE06 on four of the defect's structures and on the perfect cell, with the atoms held. Those are the states that were stable in r²SCAN or might become so, and the hybrid hasn't tested any other charge. The valence-band top is the perfect cell's highest level, moved by r²SCAN's step from its k-point to the true top, and the gap of 2.2 eV is HSE06's by our DFT code. These values leave out spin–orbit coupling, which hardly changes the ground state's gap. The 4f electrons of Nd are held in the core, so any band edge, level or trapping that they would bring is left out.", "A carrier that is widely spread in r²SCAN isn't shown to be localised in the hybrid. In so small a cell its exchange with itself and the size correction then make its level too deep, so that isn't settled. In our tests such acceptors came out 0.15 to 0.35 eV deeper than measured.", "As the Fermi level rises through the gap, the defect's charge seems to go from +1 to −1, then −3. (+1/−1) isn't settled, and came out 0.14 eV above the valence-band top and 2.02 eV below the conduction-band bottom. It takes more than one electron at once (negative U), and there the charge 0 lies 0.13 eV higher by a hydrogen-like estimate. (−1/−3) isn't settled, and came out 0.19 eV above the valence-band top and 1.97 eV below the conduction-band bottom. It takes more than one electron at once, but there the charge −2 lies 0.10 eV higher by a hydrogen-like estimate, so near that a negative U isn't shown.", "Counting from the valence-band top, the study from r²SCAN+rVV10's energies, in the same gap, has (+1/−2) at 0.04 eV; (−2/−3) shallow, about 0.089 eV from the valence-band top by a hydrogen-like model.", "At a charge of −3, its 6 nearest S (at first 2.85 Å away) move about 0.25 Å outwards. At a charge of −1, one S atom nearby moves 1.0 Å towards the site, and then has 1 S at 2.11 Å, while one other S atom moves 1.0 Å towards the site. At a charge of +1, one S atom nearby moves 2.2 Å towards the site, and then has 2 S at 2.10 Å.", "In HSE06 some of the charge is in a band at a charge of −2, so that state is left out."], "on_the_method": {"known_error": "This sort of defect wasn't checked systematically, but donors' levels deeper than 0.1 eV were 0.3 eV from measured ones on average, and anion vacancies' 0.5 eV."}}, "run_times": {"this_property": ["Our DFT code, r²SCAN single point, 2 runs (4 atoms): 5 s (100 k-points) and 6 s (392 k-points) on 4 vCPUs (AMD EPYC).", "Our DFT code, r²SCAN single point with band energies, 3 runs (4 atoms): from 6 s (100 k-points, bands at 42 k-points) to 8 s (100 k-points, bands at 68 k-points) on 4 vCPUs (AMD EPYC), summing to 20 s.", "Our DFT code, HSE06 single point with band energies, 2 runs (4 atoms, 100 k-points): 2.1 min (bands at 1 k-point) and 2.5 min (bands at 3 k-points) on 16 vCPUs (AMD EPYC).", "Our DFT code, r²SCAN DFPT Γ-point phonons, permittivity and Born charges with their ground state (4 atoms, 196 k-points, 256-point k-mesh for the field's response in a reduced basis, 1,920-point k-mesh for the sum of the electric susceptibility): 4.1 min on 4 vCPUs (AMD EPYC).", "pydefect, finite-size charge corrections, 26 runs: 2 to 3 s each on 4 vCPUs, summing to 57 s.", "Its runs, timed or not, include those on the perfect crystal, and the semilocal search for the defect's structures."]}}